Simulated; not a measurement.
{"formula": "CrRhPt2", "space_group": "P4/mmm", "property": "electric field gradients and quadrupole couplings", "method": {"name": "r²SCAN", "program": "dft", "known_error": "These runs use the DFT code's usual PAW data, as the ground state did."}, "notes": ["The gradients are for atoms at rest. Vzz is the tensor's principal value of largest size. A coupling is the size of eQVzz/h, for the isotope's tabulated quadrupole moment Q (Stone, IAEA, INDC(NDS)-0833, 2021).", "Spin–orbit coupling is left out, which can move the gradients at and beside Pt. In our tests it moved some heavy elements' by next to nothing, and Bi's in Bi₂Se₃ by over half.", "We haven't compared a gradient at Pt with measurement, so the known error doesn't cover it.", "The gradients are those of the magnetic state, whose order, uneven filling of the orbitals or slight distortion can give a site a gradient or an asymmetry that the structure's symmetry forbids. Where it makes a site's atoms differ, the largest is given. An NQR line leaves out the hyperfine field of that order, which would split it.", "The remaining notes are on the crystal's structure and ground state.", "r²SCAN puts the magnetic metals Cr, Fe and Co too low in energy beside many of their compounds, so one that has been made can seem unstable, most of all where that element is among its competing phases.", "r²SCAN can give a metal moments that are too large, or that the real one lacks, and can choose the wrong order."], "caution": "Some of these results are doubtful; see the notes after them.", "values": {"sites": {"Cr": {"Vzz_1e21_V_per_m2": 0.54, "asymmetry": 0.0, "isotope": "53Cr", "quadrupole_coupling_size_MHz": 1.97, "highest_NQR_line_MHz": 0.985}, "Rh": {"Vzz_1e21_V_per_m2": -1.55, "asymmetry": 0.0}, "Pt": {"Vzz_1e21_V_per_m2": -4.5, "asymmetry": 0.08, "Vzz_axis": "at right angles to c"}}}, "structure": {"cell": {"a": 3.851, "c": 3.866}, "sites": [["Cr", "1a", 0, 0, 0], ["Rh", "1c", 0.5, 0.5, 0], ["Pt", "2e", 0, 0.5, 0.5]], "relaxed_in": "r²SCAN", "starting_structure": "a calculated one from the Open Quantum Materials Database"}, "ground_state": {"method": "r²SCAN", "program": "dft", "energy_above_hull_meV_per_atom": 22, "magnetic_order": "ferromagnetic", "kind_of_order_is_decided_in_this_method": false}, "notes_on_the_results": {"notes": ["Among the atoms of Pt, Vzz lies along 2 different directions.", "By Löwdin's projections in the DFT code, Pt's d orbitals hold 8.89 electrons, and dxy + dx²−y² − (dxz + dyz)/2 − dz² is +0.04, with z along the axis of Vzz. These counts move charge from anions to cations, so they compare only between sites with like neighbours, and to about 0.03 electron. A positive imbalance makes Vzz more positive, but uneven p orbitals, which aren't counted, often outweigh it.", "The gradient at Pt is what is left of large parts that cancel.", "At Cr and Rh, a coarser mesh of k-points may change the gradient by up to a quarter, or by 0.04 × 10²¹ V/m² where it is small.", "The remaining notes are on the crystal's structure and ground state.", "The magnetic order is undecided, since the states that were compared may fill their orbitals differently."]}, "run_times": {"this_property": ["r²SCAN single point with electric field gradients (4 atoms, 17,640 k-points, spin-polarised): 83 s on 16 vCPUs (Intel Xeon).", "r²SCAN single point with electric field gradients on a coarser k-mesh as a check (4 atoms, 6,750 k-points, spin-polarised): 87 s on 4 vCPUs (Intel Xeon).", "r²SCAN single point (4 atoms, 3,456 k-points, spin-polarised): 69 s on 4 vCPUs (AMD EPYC).", "Together these used 33 vCPU-minutes."]}}